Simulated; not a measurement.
{"formula": "SbHSF10", "space_group": "P2_1/c", "property": "relaxed structure and formation energy", "method": {"name": "r²SCAN+rVV10", "program": "dft", "known_error": "On molecular and organic crystals with hydrogen in our tests, none with a Hubbard U, it put 14 formation energies 0.1 eV per atom below their measured enthalpies, and made volumes 5% too small, on average. Its competing phases and elements may have used any of our builds. Put on one zero, their energies agreed within 0.13 meV per atom in nine of ten, but about one magnetic run in fifty ended in another state."}, "notes": ["A learned potential took the relaxation's first steps, and DFT finished it. No distortion of lower symmetry was looked for, except any that an order of spins or orbitals brings, so the crystal may be unstable against one.", "The values with spin–orbit coupling rest on a further run, with no atom moved. All the others leave it out.", "The hull is built from a list of measured and predicted phases of these elements, in the same method. Most of those were relaxed by a learned potential and then loosely by DFT, which in a few left the potential's cell as it was.", "The cohesive energy is relative to free atoms, and not to free molecules.", "A label such as F1 counts that element's sites, in the structure's order.", "Our list of phases has no other structure of this formula, so none was compared.", "In a crystal of molecules, the gap in r²SCAN+rVV10 was typically 35 to 45% narrower than by G₀W₀ in our tests."], "values": {"formation_energy_eV_per_atom": -2.125, "energy_above_hull_meV_per_atom": 0, "cohesive_energy_eV_per_atom": 3.44, "band_gap_eV": 6.05, "gap_is_direct": true, "least_direct_gap_eV": 6.05, "density_g_per_cm3": 3.43, "volume_Å3_per_atom": 12.83, "magnetic_order": "none", "formation_energy_with_spin_orbit_eV_per_atom": -2.122, "band_gap_with_spin_orbit_eV": 6.05, "least_direct_gap_with_spin_orbit_eV": 6.05, "dimensions_of_bonding": 0, "is_polar": false, "nearest_neighbours_Å": {"H–F": 0.95, "S–F": 1.53, "Sb–F": 1.88}, "neighbours": {"Sb": "6 F (3 at 1.88, 2 at 1.91 and 1 at 1.92 Å) [SbF₆ octahedron]", "H": "1 F at 0.95 Å, facing 1 F at 1.65 Å (F–H···F 157°)", "S": "3 F at 1.53 Å", "F1, F2, F4, F8 and F9": "1 Sb at 1.88 to 1.92 Å", "F3": "1 H at 1.65 Å (bonded to another atom) and 1 Sb at 1.91 Å", "F5, F7 and F10": "1 S at 1.53 Å", "F6": "1 H at 0.95 Å"}, "lowest_mixture_of_other_formulas": [{"formula": "SbSF9", "space_group": "P2_1/c", "share_of_atoms": 0.846, "formation_energy_eV_per_atom": -2.2, "structure_is_by_analogy": true}, {"formula": "HF", "space_group": "Cmc2_1", "share_of_atoms": 0.154, "formation_energy_eV_per_atom": -1.678, "structure_is_from": "our own calculations"}], "energy_above_that_mixture_meV_per_atom": -6}, "measured": ["Measured at 130 K: a = 5.600 Å, b = 10.283 Å, c = 12.812 Å and β = 100.29° (Küster et al., Inorganic Chemistry, 2000; COD 4321110). The relaxed volume is 8.1% smaller. In the measured cell, the relaxed fractional coordinates put every atom within 0.16 Å of its measured place.", "Measured: volume 13.96 Å³/atom (130 K, diffraction)."], "structure": {"cell": {"a": 5.49, "b": 9.932, "c": 12.418, "beta": 99.91}, "sites": [["Sb", "4e", 0.1242, 0.2484, 0.4672], ["H", "4e", 0.2648, 0.6077, 0.3825], ["S", "4e", 0.4518, 0.5292, 0.7916], ["F", "4e", 0.0452, 0.1816, 0.8248], ["F", "4e", 0.0957, 0.6047, 0.0704], ["F", "4e", 0.1335, 0.6488, 0.4876], ["F", "4e", 0.2146, 0.1808, 0.6126], ["F", "4e", 0.2439, 0.0541, 0.2252], ["F", "4e", 0.2863, 0.6041, 0.3083], ["F", "4e", 0.2904, 0.6102, 0.8572], ["F", "4e", 0.348, 0.1093, 1.0054], ["F", "4e", 0.3866, 0.1423, 0.4275], ["F", "4e", 0.4665, 0.6355, 0.704]], "relaxed_in": "r²SCAN+rVV10", "before_relaxation": {"source": "a measured one from the Crystallography Open Database", "space_group": "P2_1/c", "cell": {"a": 5.6, "b": 10.283, "c": 12.812, "beta": 100.29}, "sites": [["Sb", "4e", 0.1215, 0.2469, 0.4655], ["H", "4e", 0.268, 0.61, 0.375], ["S", "4e", 0.4507, 0.5308, 0.7925], ["F", "4e", 0.035, 0.1845, 0.8294], ["F", "4e", 0.1017, 0.6129, 0.0678], ["F", "4e", 0.1137, 0.652, 0.4852], ["F", "4e", 0.2202, 0.1782, 0.6032], ["F", "4e", 0.2523, 0.0457, 0.2241], ["F", "4e", 0.292, 0.5976, 0.3142], ["F", "4e", 0.2932, 0.6062, 0.855], ["F", "4e", 0.3488, 0.1202, 0.9996], ["F", "4e", 0.3621, 0.1429, 0.4204], ["F", "4e", 0.4772, 0.635, 0.7127]]}}, "notes_on_the_results": {"notes": ["Its volume ends 8% smaller than in the measured structure from which it began. The calculation leaves out thermal and zero-point expansion.", "The strongest bonds, judged by their lengths, form separate SbF₆, SF₃ and HF groups, and the shortest contact between those is H–F at 1.65 Å. Between atoms other than H it is S–F at 2.44 Å.", "The formation energy is relative to rhombohedral Sb, H₂ molecules, orthorhombic S₈ and F₂ molecules.", "The relaxed crystal is itself among the listed phases, one from the Materials Project, and the Materials Project or the COD lists a sample in its space group.", "No moments survive from a start with parallel spins.", "The band gap is direct, at a point near k = (0, 0.33, 0). The valence bands are as high at the zone-boundary point k = (0, 0.5, 0.5), to within 0.01 eV. Here k is in the reciprocal axes of the conventional cell."]}, "run_times": {"relaxation_and_ground_state": ["The learned potential PET-MAD, first guess at the structure, which DFT may not use (52 atoms): 18 s on 4 vCPUs (Intel Xeon).", "r²SCAN+rVV10 single point, 2 runs (52 atoms): 12 s (12 k-points) and 30 s (16 k-points, spin-polarised) on 16 vCPUs (Intel Xeon).", "r²SCAN+rVV10 relaxation, 2 runs (52 atoms): 21 s (72 k-points, 2 steps) and 30 s (16 k-points, 11 steps) on 16 vCPUs (Intel Xeon).", "r²SCAN+rVV10 single point with band energies, 2 runs (52 atoms, 16 k-points): 12 s (bands at 16 k-points) and 39 s (bands at 69 k-points) on 16 vCPUs.", "r²SCAN+rVV10+SOC single point with band energies (52 atoms, 12 k-points, bands at 13 k-points): 42 s on 16 vCPUs (Intel Xeon).", "Together these used 51 vCPU-minutes."]}}